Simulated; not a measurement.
{"formula": "BaSr3Al8", "space_group": "R3m", "property": "orbital make-up of the electronic states", "method": {"name": "r²SCAN, with Löwdin's projections of the states", "program": "our DFT code", "known_error": "In our tests on 61 crystals, our DFT code and VASP agreed within 0.05 eV on a centre and 1 point on a share nine times in ten, but another choice of orbitals often changes a share by 10 to 60% of itself, and typically moves a centre by 0.1 eV, or by 0.3 for an early metal's d and 0.7 for a metal's p."}, "notes": ["Our DFT code projects the states on free atoms' orbitals, made orthogonal by Löwdin's method, and our own script averages over energy, so counts and shares are approximate.", "A shell's centre is the mean energy of the middle 80% of its filled states, over all its element's atoms, and its marks are the means around their 10% and 90% points. Its count includes its share of the bonds, so a formally empty shell has one too.", "Energies are from the Fermi level, and states are counted down to −17 eV. A shell may have gaps between its marks, so its centre is a mean and needn't be a level. Weight in a distant band can pull a mark far out, and the centre too.", "Densities of states are of both spins, and are converged to about 5%, except beside narrow peaks and in dips. Those at the Fermi level are averaged over about 0.1 eV, so beside a steep edge they take in its tail.", "The rest of the states lies in shells that aren't named, such as most elements' outer s, or in no orbital, as between the atoms. Most metals' empty p shells aren't projected on, so their neighbours' counts and shares take in part of that weight.", "The empty d shells of Ba and Sr are projected on for the shares, and not for the counts.", "The d shells of Ba and Sr are wide enough to take in part of the neighbours' states, so their weight at the Fermi level can be too high.", "These states are calculated without spin–orbit coupling, which would split Ba 5p."], "values": {"filled_shells": {"Ba 5p": {"electrons_per_atom": 5.9, "centre_eV": -13.51, "lower_mark_eV": -13.6, "upper_mark_eV": -12.2}, "Al 3p": {"electrons_per_atom": 2.5, "centre_eV": -2.42, "lower_mark_eV": -6.3, "upper_mark_eV": -0.5}}, "states_at_the_fermi_level_per_eV_per_atom": 0.49, "mean_states_per_eV_per_atom_in_ranges_from_the_fermi_level": {"−1.5 to 0 eV": 0.56, "−0.3 to 0 eV": 0.58, "0 to 0.3 eV": 0.4, "0 to 1.5 eV": 0.4}, "shares_at_the_fermi_level_percent": {"Al 3p": 53, "Sr 4d": 23, "Ba 5d": 8, "the rest": 15}, "states_at_the_fermi_level_per_eV_per_atom_of_its_element": {"Ba 5d": 0.49, "Sr 4d": 0.45, "Al 3p": 0.39}}, "structure": {"cell": {"a": 5.887, "c": 28.841}, "sites": [["Ba", "3a", 0, 0, 0], ["Sr", "3a", 0, 0, 0.125], ["Sr", "3a", 0, 0, 0.5003], ["Sr", "3a", 0, 0, 0.6252], ["Al", "3a", 0, 0, 0.3129], ["Al", "3a", 0, 0, 0.8122], ["Al", "9b", 0.1664, 0.8336, 0.3972], ["Al", "9b", 0.1668, 0.8332, 0.8947]], "relaxed_in": "r²SCAN", "starting_structure": "a calculated one from the Alexandria database"}, "ground_state": {"method": "r²SCAN", "program": "our DFT code", "energy_above_hull_meV_per_atom": 37, "magnetic_order": "none"}, "notes_on_the_results": {"notes": ["Within 1.5 eV of the Fermi level the density of states, per eV and atom and averaged over about 0.1 eV, is highest (0.81) at −1.30 eV. It stays above half of that from −2.33 to −0.78 eV, which reaches beyond those 1.5 eV. Within 1.5 eV of the Fermi level it is lowest (0.14) at +1.00 eV."]}, "run_times": {"this_property": ["Our DFT code, r²SCAN single point with density of states, 2 runs (12 atoms, 7×7×7 k-mesh, 13×13×13 k-mesh for the density of states): 43 to 44 s each on 16 vCPUs (AMD EPYC).", "Of these, the runs added for the analysis of the shells (methods run: r²SCAN) used 11 vCPU-minutes.", "Of these, the runs added for the analysis of the Fermi level (methods run: r²SCAN) used 12 vCPU-minutes.", "A calculation may also rest on runs that weren't added for it."]}}